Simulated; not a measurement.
{"formula": "Mg2SnNb2O8", "space_group": "C2/c", "property": "lattice thermal conductivity", "of": {"temperature_K": 300}, "method": {"name": "harmonic phonons by finite displacements in r²SCAN", "program": "Our DFT code for the forces and phonopy 4.13 for the interpolation, with our own scripts for the force constants and sums", "known_error": "In our tests of r²SCAN, 11 of 136 crystals with a measured structure had an imaginary mode, and in 7 crystals whose lowest mode was at 20i to 73i cm⁻¹, VASP's lay within 9 cm⁻¹ of it."}, "notes": ["Wavevectors q are in the reciprocal axes of the conventional cell.", "The values leave out spin–orbit coupling.", "The remaining notes are on the crystal's structure and ground state.", "The gap in r²SCAN is typically 20 to 30% too narrow, by our tests."], "structure": {"cell": {"a": 20.671, "b": 5.995, "c": 5.234, "beta": 91.21}, "sites": [["Mg", "8f", 0.2314, 0.1387, 0.2453], ["Sn", "4e", 0, 0.1991, 0.25], ["Nb", "8f", 0.1269, 0.3254, 0.7281], ["O", "8f", 0.0695, 0.1159, 0.6117], ["O", "8f", 0.0834, 0.4186, 0.032], ["O", "8f", 0.1926, 0.3889, 0.4504], ["O", "8f", 0.1957, 0.1456, 0.8825]], "relaxed_in": "r²SCAN", "starting_structure": "a calculated one from the Materials Project"}, "values": {"conductivity_W_per_m_K": null}, "ground_state": {"method": "r²SCAN", "program": "our DFT code", "energy_above_hull_meV_per_atom": 93, "magnetic_order": "none"}, "notes_on_the_results": {"notes": ["No conductivity was calculated, since the Boltzmann equation needs every phonon to be real.", "There are imaginary modes at 6 of the 6 wavevectors that were calculated. The lowest calculated mode is 62i cm⁻¹ at q = (1/2, 1/2, 0). It has 68% of its kinetic energy on Sn and 21% on O. Sn moves furthest. So the crystal would distort at 0 K, unless zero-point motion prevents it. Heat can make such a structure stable, which harmonic phonons can't show."]}, "run_times": {"this_property": ["Our DFT code, r²SCAN single point, 182 runs: from 16 s (26 atoms, 72 k-points) to 80 s (52 atoms, 36 k-points) on 16 vCPUs (Intel Xeon), summing to 2.3 h.", "Our DFT code, r²SCAN DFPT permittivity and Born charges with their ground state (26 atoms, 48 k-points, further k-points of its own for the field's response): 5 s on one H100 GPU.", "phonopy, phonon spectrum and thermal properties from given force constants (26 atoms): 16 s on 4 vCPUs (AMD EPYC).", "phonopy, phonon density of states from given force constants (26 atoms): 7 s on 4 vCPUs (AMD EPYC).", "Together these used 36 vCPU-hours and 5 s of an H100."]}}